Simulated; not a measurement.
{"formula": "ThIn3", "space_group": "Pm-3m", "property": "surface energy and work function", "of": {"face": "(1 1 1)", "termination": "ThIn3, with ThIn3 at 2.73 Å beneath it as cut"}, "method": {"name": "r²SCAN on a slab", "program": "dft", "known_error": "In our r²SCAN tests, work functions were 0.2 eV too low on average and up to 0.7 (37 faces of 16 crystals), and five elements' mean surface energies within 21% of measurement; compounds' are untested."}, "notes": ["The surface stress is rough: in our test on one face of a metal, it went from 0.8 to 1.9 N/m with the mesh and the thickness.", "The cut breaks 15.5 In–In (3.34 Å) and 15.5 Th–In (3.34 Å) bonds per nm², for the two new faces together.", "The slab is bare and stoichiometric. A learned potential (PET-OMat) chose its cut and starting positions, from which r²SCAN relaxed it. A reconstruction may have been missed, and no other thickness was tried.", "The values leave out spin–orbit coupling."], "values": {"surface_energy_J_per_m2": 0.83, "work_function_eV": 3.86, "tensile_surface_stress_averaged_over_directions_N_per_m": 1.4, "outer_atoms_move_out_from_slab_middle_A": {"Th": -0.18, "In": 0.13}}, "structure": {"cell": {"a": 4.724}, "sites": [["Th", "1a", 0, 0, 0], ["In", "3c", 0, 0.5, 0.5]], "relaxed_in": "r²SCAN", "starting_structure": "a calculated one from the Materials Project", "slab": {"atoms": 24, "thickness_A": 16.4, "surface_cell": {"a": 6.68, "b": 6.68, "gamma": 60.0}}}, "ground_state": {"method": "r²SCAN", "program": "dft", "energy_above_hull_meV_per_atom": 0, "magnetic_order": "none"}, "run_times": {"this_property": ["The learned potential PET-OMat, first guess at the structure, which DFT may not use (4 atoms): 7 s on 4 vCPUs (AMD EPYC).", "The learned potential PET-OMat, screening and relaxations of candidate slabs, 3 runs (at most 112 atoms): from 28 s (1 face) to 92 s (9 faces) on 16 vCPUs (AMD EPYC), summing to 2.6 min.", "r²SCAN relaxation in a fixed cell, 4 runs (cell with vacuum): from 19 s (24 atoms, 36 k-points, 5 steps) to 64 s (20 atoms, 48 k-points, 5 steps) on 16 vCPUs (AMD EPYC), summing to 2.7 min.", "r²SCAN single point, 3 runs (cell with vacuum): from 14 s (24 atoms, 81 k-points) to 46 s (40 atoms, 54 k-points) on 16 vCPUs (AMD EPYC), summing to 96 s.", "r²SCAN single point, 5 runs: from 17 s (4 atoms, 2,016 k-points) to 67 s (8 atoms, 1,080 k-points) on 4 vCPUs (AMD EPYC), summing to 3.3 min.", "Together these used 2.1 vCPU-hours.", "These runs were for 4 cuts of its faces together."]}}